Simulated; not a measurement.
{"formula": "Lu(OH)2Cl", "space_group": "P2_1/m", "property": "lattice thermal conductivity", "of": {"temperature_K": 300}, "method": {"name": "the phonons' Boltzmann equation with three-phonon, four-phonon and isotope scattering, and wave-like tunnelling between branches, on forces from r²SCAN+rVV10", "program": "The DFT code, and phono3py 4.13, with our own scripts for the force constants, the four-phonon rates and the isotopes' scattering", "known_error": "In our test of r²SCAN+rVV10 near 300 K on 14 crystals of layers or chains, and none of molecules, it was typically a factor of 1.4 from the measured value, and mostly too high. None of those was a metal or a magnet, or held hydrogen. Our first tests had four-phonon rates from the quartic constants alone. With this record's method, on r²SCAN's or r²SCAN+rVV10's forces from the DFT code, 68 crystals' conductivities near 300 K lay a median of 12% above their measured values, and missed them by a factor of 1.3 on average. Most of those have no molecular ion."}, "notes": ["The conductivity is a mean over directions, for the perfect lattice as it is at 0 K, whether or not that survives to this temperature.", "The force constants were fitted to the forces in 118 randomly displaced supercells, with Born charges found by perturbation theory with r²SCAN.", "Across weak bonds the value is the least sure: in three layered crystals, other random supercells moved it by 11 to 24%, and the ratio of the best direction to the worst by up to 37%.", "The strongest bonds set the cubic forces' share, which says little of a loosely held atom.", "The carriers' medians are weighted by the heat that each mode carries, and that of the free path needn't be the product of the other two. These medians follow whichever modes still carry the heat, so more scattering can raise them.", "The carriers' speed along a direction is only its part that way, and the figures that name no direction are of the mean.", "Branches are counted from the lowest at each wavevector.", "The phonons' mesh has 735 wavevectors, and a listed mode's share of the heat is that of all its equivalent wavevectors together. The modes nearest Γ also stand for the longer waves that the mesh misses, so their shares, and those of the lowest frequencies, depend on the mesh.", "Tunnelling between branches is in the conductivity, and is left out of the shares of the heat and of the medians.", "Hydrogen's zero-point motion is large, and its effect on the force constants is left out. In our test, r²SCAN gave LiH 1.5 times its measured conductivity, and NaH 3 times a pressed pellet's.", "Wavevectors q are in the reciprocal axes of the conventional cell.", "The remaining notes are on the crystal's structure and ground state.", "The gap in r²SCAN+rVV10 is typically 20 to 30% too narrow, by our tests."], "values": {"conductivity_W_per_m_K": 5.7, "conductivity_by_axis_W_per_m_K": {"a": 5.4, "b": 9.1, "c": 3.1}, "principal_conductivities_W_per_m_K": [2.6, 5.5, 9.1], "isotopically_pure_conductivity_W_per_m_K": 5.8, "conductivity_in_100_nm_grains_W_per_m_K": 4.0, "conductivity_by_axis_within_one_100_nm_grain_W_per_m_K": {"a": 3.7, "b": 6.8, "c": 1.7}, "frequency_below_which_heat_is_carried_in_100_nm_grains_cm-1": {"50%": 74, "90%": 199}, "percent_of_heat_by_the_lowest_three_branches_in_100_nm_grains": 60, "lattice_thermal_diffusivity_mm2_per_s": 2.4, "isochoric_heat_capacity_MJ_per_m3_K": 2.42, "heat_carriers": {"median_free_path_nm": 28, "median_speed_km_per_s": 2.3, "median_lifetime_ps": 11, "percent_of_heat_capacity_that_carries_half_the_heat": 1.4}, "heat_carriers_along_the_best_direction": {"median_speed_km_per_s": 1.9, "median_lifetime_ps": 6.8, "percent_of_heat_capacity_that_carries_half_the_heat": 1.8}, "heat_carriers_along_the_worst_direction": {"median_speed_km_per_s": 1.7, "median_lifetime_ps": 25, "percent_of_heat_capacity_that_carries_half_the_heat": 0.17}, "frequency_below_which_heat_is_carried_cm-1": {"50%": 55, "90%": 164}, "percent_of_heat_by_frequency_cm-1": {"0 to 50": 46, "50 to 100": 25, "100 to 150": 15, "150 to 200": 7, "200 to 250": 1, "250 to 300": 1, "300 to 350": 1, "over 350": 4}, "percent_of_heat_by_branch": {"1": 21, "2": 22, "3": 28, "4": 5, "5": 5, "6": 3, "7 to 36": 16}, "modes_that_carry_the_most_heat": [{"branch": 3, "at": "q = (0, 1/15, 0)", "equivalent_wavevectors": 2, "frequency_cm-1": 34, "speed_km_per_s": 5.2, "lifetime_ps": 71, "percent_of_heat": 4.6}, {"branch": 3, "at": "q = (1/7, 0, 0)", "equivalent_wavevectors": 2, "frequency_cm-1": 34, "speed_km_per_s": 4.2, "lifetime_ps": 43, "percent_of_heat": 2.4}, {"branch": 3, "at": "q = (0, 0, 1/7)", "equivalent_wavevectors": 2, "frequency_cm-1": 30, "speed_km_per_s": 3.8, "lifetime_ps": 48, "percent_of_heat": 2.0}, {"branch": 3, "at": "q = (0, 1/15, 1/7)", "equivalent_wavevectors": 4, "frequency_cm-1": 42, "speed_km_per_s": 4.2, "lifetime_ps": 22, "percent_of_heat": 1.8}, {"branch": 1, "at": "q = (0, 0, 1/7)", "equivalent_wavevectors": 2, "frequency_cm-1": 15, "speed_km_per_s": 2.1, "lifetime_ps": 140, "percent_of_heat": 1.8}, {"branch": 2, "at": "q = (1/7, 1/15, 0)", "equivalent_wavevectors": 4, "frequency_cm-1": 29, "speed_km_per_s": 2.8, "lifetime_ps": 44, "percent_of_heat": 1.8}, {"branch": 3, "at": "q = (1/7, 1/15, 0)", "equivalent_wavevectors": 4, "frequency_cm-1": 49, "speed_km_per_s": 4.6, "lifetime_ps": 16, "percent_of_heat": 1.7}, {"branch": 1, "at": "q = (0, 1/15, 1/7)", "equivalent_wavevectors": 4, "frequency_cm-1": 23, "speed_km_per_s": 2.8, "lifetime_ps": 45, "percent_of_heat": 1.7}], "heat_capacity_weighted_anharmonic_linewidth_percent_of_frequency": 1.8, "cubic_forces_at_classical_thermal_displacements_percent_of_harmonic": 17, "four_phonon_percent_of_heat_carrying_phonons_scattering": 8, "tunnelling_percent_of_conductivity": 4}, "structure": {"cell": {"a": 6.13, "b": 3.493, "c": 6.518, "beta": 104.91}, "sites": [["Lu", "2e", 0.2203, 0.25, 0.3927], ["O", "2e", 0.0437, 0.25, 0.6603], ["O", "2e", 0.6053, 0.25, 0.4069], ["H", "2e", 0.133, 0.25, 0.8064], ["H", "2e", 0.6269, 0.25, 0.2648], ["Cl", "2e", 0.7267, 0.25, 0.9238]], "relaxed_in": "r²SCAN+rVV10", "starting_structure": "a measured one from the Crystallography Open Database"}, "ground_state": {"method": "r²SCAN+rVV10", "program": "dft", "energy_above_hull_meV_per_atom": 0, "magnetic_order": "none"}, "notes_on_the_results": {"notes": ["The isotopes' scattering is by Tamura's formula, with each atom's density of modes from our own sum over 27,777 wavevectors, in place of phono3py's widths.", "The four-phonon rates are our own sum of the golden rule. Beside the quartic constants, their amplitude has the cubic ones in second order, which cancel much of the quartic term where stiff bonds swing.", "Resonances, which the three-phonon rates already count, are subtracted from the four-phonon ones, and a rate that then falls below zero is set to zero.", "The direction of the lowest principal value lies 9° from the normal to a and b.", "The conductivity would be 9% higher without four-phonon scattering, and 3% lower in the relaxation-time approximation.", "Our own correction for the longest sound waves, which phono3py's mesh samples poorly, gives 13% of the conductivity.", "The grains' walls are taken to scatter every phonon. The conductivity in grains includes 0.20 W/(m K) of tunnelling, which was calculated again with the walls' scattering added to the modes' widths. The values by axis within one grain include tunnelling.", "Tunnelling isn't calculated again for the mean values without four-phonon scattering and with one isotope of each element, but is held at 0.20 W/(m K).", "By the fitted force constants, the lowest optical mode at Γ is 104 cm⁻¹, moving the atoms mostly along b, with 91% of its kinetic energy on Lu; and the lowest mode of the waves that double the cell, at q = (0, 0, 1/2), is 34 cm⁻¹, moving the atoms mostly along a, with 83% of its kinetic energy on Lu and 13% on O. Under 40 cm⁻¹ the fit can be off by tens of cm⁻¹, and can hide a weak instability. A mode can be low because its atoms are heavy, so these shares needn't show which atom is held most loosely.", "A separate calculation of its harmonic spectrum, by frozen waves, found no imaginary mode at its own wavevectors."]}, "run_times": {"this_property": ["Drawing of randomly displaced supercells: 2 s on 4 vCPUs (AMD EPYC).", "r²SCAN+rVV10 single point, 56 runs: from 13 s (36 atoms, 2×2×2 k-mesh) to 23 s (60 atoms, 4 k-points) on 4 vCPUs (AMD EPYC), summing to 16 min.", "r²SCAN+rVV10 single point, 66 runs: from 6 s (48 atoms, 2×2×2 k-mesh) to 15 s (60 atoms, 8 k-points) on 16 vCPUs (AMD EPYC), summing to 11 min.", "r²SCAN DFPT permittivity and Born charges with their ground state (12 atoms, 72 k-points, further k-points of its own for the field's response): 14 s on 16 vCPUs (AMD EPYC).", "phono3py and our own script, phonon Boltzmann transport with three-phonon scattering and randomly sampled four-phonon processes, after a fit of force constants to given forces (12 atoms, 735 three-phonon q-points): 31 min on 16 vCPUs (AMD EPYC).", "Together these used 12 vCPU-hours."]}}